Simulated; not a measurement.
{"step": "IrH(PF3)2* → Ir(PF3)2* + H*", "face": "Ir(111)", "about": "Part of a network of reactions for the thermal atomic layer deposition of Ir on itself. The slab was cut from the crystal at rev-vdW-DF2's lattice (a = 3.859 Å), and is 11.1 Å thick, with its lowest 67% of atoms held. In rev-vdW-DF2's tests of this slab with Cl, CO and an adatom, a finer k-mesh than the energies' moved an energy of adsorption by up to 0.02 eV (1.0%), a wider cell (where the site was the same) by 0.05 eV (2.3%), and more held layers by 0.06 eV (2.9%), where the percentages are of those energies' mean size.", "method": "Plane-wave PAW DFT in our DFT code. rev-vdW-DF2 made the structures and vibrations, from starts that learned potentials proposed, and r²SCAN+rVV10, optB88-vdW and RPBE are single points on those structures. optB88-vdW is close kin to rev-vdW-DF2, so their agreement shows little, and RPBE has no dispersion, so it binds large fragments too weakly. A star marks what is adsorbed. Each fragment is alone in its cell on a clean face, where a film that grows is crowded and rough. Energies are electronic, with no zero-point energy unless they say so. The slab is Ir96, with its lowest 64 atoms held, in a cell of 1.03 nm² by 30 Å, with a dipole correction. Its k-mesh is 2×2 shifted for structures and 3×3 shifted for energies, which are extrapolated from a Gaussian smearing of 0.2 eV. Each energy had a search for lower electronic states. rev-vdW-DF2's also tested for a magnet, and the other methods have spin only where it found one. Wavenumbers are with the slab held still, so by the reduced mass the stretch of a bond to one of its atoms is too low, by up to about half where that atom is much the lighter. Reactants and products are each at their lowest found, and apart, from runs that aren't among those timed here. Atoms count as bonded within 1.22 times the sum of their covalent radii plus 0.1 Å, and hollows of different stacking aren't told apart.", "search": "The learned potential PET-MAD began 18 scans and 40 guesses with the bonds half made, and refined the lowest, which it also tried at 24 other places. Another learned potential climbed from 32 copies of the lowest tops. DFT tried 3 of the lowest paths, and a lower one may exist. Moves between sites and conformers are taken to be faster than the step. One calculator jumped between all these structures, which is the likely cause of any warning on its trajectory's energy.", "known_errors": ["Against 15 barriers of small molecules on Ru, Rh, Ir and NiAl, derived from measurements (three are those of functionals that match molecular beams, one of them RPBE), the mean absolute error was 0.41 eV (46% of the mean size) in rev-vdW-DF2, 0.50 (55%) in r²SCAN+rVV10, 0.35 (39%) in optB88-vdW and 0.16 (18%) in RPBE. On average rev-vdW-DF2 put the 7 from the gas 0.56 eV (77%) too low, the 5 splittings on the surface 0.29 eV (31%) too low and the 3 recombinations 0.28 eV (22%) too high. In rev-vdW-DF2, 29 differences between them of over 0.2 eV (0.87 on average) were 58% off, and 86% had the right sign. So rev-vdW-DF2 missed our pass mark (0.2 eV and 25%, with differences under 50% off and 85% right in sign). RPBE met it. Trends between faces are barely tested. No measured case had a halogen, a precursor or a large ligand, or was on Mo or a silicide.", "In all 26 whole reactions that were checked against tabulated enthalpies (of metal halides, carbonyls and RuO₄), all four methods put the way from the gaseous precursor to the film too far uphill, by a mean 1.6 to 1.9 eV a molecule (47% to 57% of the mean size). Their spread doesn't show this error, and how it's shared among the steps is unknown.", "A random 162 steps were searched again on PET-MAD alone, about three times as hard and from another seed. In rev-vdW-DF2 its top was over 0.1 eV lower (about 14% of a typical barrier) in 24, and that much higher in 11. Only 10 of the lower ones were converged saddles that lead to the products, and those were at most 0.5 eV lower.", "As a test of the program alone, VASP made r²SCAN+rVV10 single points on the same structures for 1099 steps of smaller fragments without spin. Its barriers differed from our DFT code's by a mean 0.004 eV (0.6% of their mean size), and by at most 0.03."], "outcome": "The top is a saddle that was converged on DFT's forces, with a negative curvature along its mode. DFT relaxations from its two sides gave the structures before and after it. Those could stop at 0.05 eV/Å, so either may be a shelf and no true minimum.", "top_above_the_reactants_eV": {"rev-vdW-DF2": 0.15, "r²SCAN+rVV10": 0.15, "optB88-vdW": 0.12, "RPBE": 0.21, "range": "0.09 eV, 57% of their mean size (0.03 eV without RPBE)"}, "reaction_energy_eV": {"rev-vdW-DF2": 0.03, "r²SCAN+rVV10": -0.01, "optB88-vdW": 0.0, "RPBE": 0.07, "range": "0.08 eV, of values near zero (0.04 eV without RPBE)", "signs": "too near zero to tell"}, "rates": {"about": "By transition-state theory, at kT/h over the highest in free energy of the top and the two sides, with no tunnelling, diffusion or count of equivalent paths. Where two fragments meet, a constant is per site, and is to be multiplied by both coverages. The adsorbate's atoms vibrate harmonically on a rigid slab, with imaginary modes and those under 50 cm⁻¹ raised to that, which understates the entropy of what is loosely bound.", "°C": [200, 300, 400], "forward": {"rev-vdW-DF2_zero_point_change_to_the_top_eV": -0.03, "rev-vdW-DF2_prefactor_over_the_top_at_300_°C_per_s": "6.1e+12", "log10_rate_constant_per_s": {"rev-vdW-DF2": [11.5, 11.8, 12.0], "r²SCAN+rVV10": [11.5, 11.8, 12.0], "optB88-vdW": [11.8, 12.0, 12.2], "RPBE": [10.9, 11.3, 11.5], "range": [0.9, 0.7, 0.7], "range_without_RPBE": [0.3, 0.2, 0.2]}}, "backward": {"rev-vdW-DF2_zero_point_change_to_the_top_eV": -0.04, "rev-vdW-DF2_prefactor_over_the_top_at_300_°C_per_s": "4.7e+12", "log10_rate_constant_per_s": {"rev-vdW-DF2": [11.8, 12.0, 12.1], "r²SCAN+rVV10": [11.5, 11.7, 11.9], "optB88-vdW": [11.8, 12.0, 12.1], "RPBE": [11.7, 11.9, 12.0], "range": [0.3, 0.3, 0.2], "range_without_RPBE": [0.3, 0.3, 0.2]}}}, "in_rev-vdW-DF2": {"apart": {"IrH(PF3)2*": "Ir to 3 Ir; H to 1 Ir", "Ir(PF3)2*": "Ir to 3 Ir", "H*": "H to 1 Ir"}, "along_the_path": {"before": {"eV_against_the_top_on_the_structures_mesh": -0.19, "parting_Ir1–H10_Å": 1.7, "bonded": "Ir to 3 Ir; H to 1 Ir"}, "top": {"eV_against_the_top_on_the_structures_mesh": 0.0, "parting_Ir1–H10_Å": 2.32, "bonded": "Ir to 3 Ir; H to 1 Ir"}, "after": {"eV_against_the_top_on_the_structures_mesh": -0.07, "parting_Ir1–H10_Å": 3.19, "bonded": "Ir to 3 Ir; H to 1 Ir"}}, "at_the_top": {"bonds_to_the_slab_Å": {"Ir1–Ir(s)": [2.59, 2.59, 2.83], "H10–Ir(s)": [1.66]}, "own_bonds_Å": {"Ir1–P3": 2.18, "F2–P3": 1.58, "P3–F4": 1.57, "P3–F5": 1.58, "Ir1–P7": 2.18, "F6–P7": 1.58, "P7–F8": 1.57, "P7–F9": 1.58}, "bader_charge_e": -0.04, "bader_charges_e": {"Ir1": -0.13, "F2": -0.8, "P3": 2.47, "F4": -0.79, "F5": -0.8, "F6": -0.8, "P7": 2.47, "F8": -0.79, "F9": -0.8}, "work_function_eV": {"clean": 5.75, "with_it": 5.83}, "d_band_centre_of_the_bonded_atoms_when_clean_eV": -2.13, "largest_move_of_a_slab_atom_Å": 0.12, "wavenumbers_cm-1": "145i 24 27 29 39 40 69 76 96 126 197 199 214 222 251 264 351 354 359 365 425 492 510 799 820 822 826 834 876 1697", "structure_Å": "Ir1 0.00 0.00 2.11; F2 0.16 -3.02 3.29; P3 -0.53 -1.61 3.48; F4 -0.29 -1.48 5.03; F5 -2.03 -2.10 3.53; F6 0.83 2.80 3.54; P7 1.13 1.26 3.48; F8 1.14 0.98 5.03; F9 2.70 1.35 3.29; H10 -1.98 1.15 1.72; Ir(s) -1.06 -1.06 0.00; Ir(s) 1.71 -0.99 0.08; Ir(s) 0.39 1.44 0.00; Ir(s) -2.35 1.36 0.12"}}, "run_times": ["a search for a fragment's poses with the learned potential PET-MAD (106 atoms): 914 s on 16 vCPUs (AMD EPYC).", "a search for a step's saddles with the learned potential PET-MAD (106 atoms): 1,975 s on 16 vCPUs (AMD EPYC).", "rev-vdW-DF2 search for a saddle and its ends in our DFT code, with the learned potential PET-MAD choosing the steps, 2 runs (106 atoms): 729 to 1,511 s each on 16 vCPUs (AMD EPYC).", "rev-vdW-DF2 relaxation of a slab in our DFT code (96 atoms): 58 s on 16 vCPUs (AMD EPYC).", "rev-vdW-DF2 single point on a slab in our DFT code, with a search for lower electronic states, 3 runs (96 to 106 atoms): 37 to 954 s each on 16 vCPUs (AMD EPYC).", "r²SCAN+rVV10 single point on a slab in our DFT code, with a search for lower electronic states, 2 runs (96 to 106 atoms): 276 to 380 s each on 16 vCPUs (AMD EPYC).", "optB88-vdW single point on a slab in our DFT code, with a search for lower electronic states, 2 runs (96 to 106 atoms): 70 to 86 s each on 16 vCPUs (AMD EPYC).", "RPBE single point on a slab in our DFT code, with a search for lower electronic states, 2 runs (96 to 106 atoms): 52 to 100 s each on 16 vCPUs (AMD EPYC).", "searches for saddles and their ends with a learned potential, and not DFT (106 atoms): 15 s on one shared H100.", "rev-vdW-DF2 force constants of an adsorbate by finite differences in our DFT code, 2 runs (106 atoms): 1,118 to 1,286 s each on 16 vCPUs (AMD EPYC)."]}